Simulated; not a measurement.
{"film": "amorphous In–Zn oxide (In:Zn = 1:2)", "defect": "one H in an oxygen vacancy", "method": "Plane-wave PAW DFT in VASP 6.6.1, with the potentials In_d, Ga_d_GW, Zn, O and H, at 450 eV, in a periodic amorphous cell of about 72 metal atoms, made self-consistent at the one k-point (¼, ¼, ¼). Each run begins with a rough one in PBEsol, which in a charged cell gives a BRMIX warning, as it starts from neutral atoms. Every run is a single point at a structure that r²SCAN relaxed in our DFT code, in a cell that a learned potential had quenched. A defect's structure is a minimum from a search about one site. It needn't be the lowest there, nor its charge the stable one. The cell has one defect for about 100 O, and a uniform background cancels any charge. Its O are matched to the perfect film's by the least movement, which also names any vacant site, and a distance from the defect is from the nearest of that site and its H. r²SCAN and LAK are meta-GGAs, and HSE06 is a screened hybrid. A shift is a core electron's binding energy, as XPS sees it, less its element's mean in the perfect cell. An initial-state shift has no hole, and is that of the depth of r²SCAN's 1s level, for the metals too. A shift with the hole comes from the cost in total energy of taking an electron from one atom's O 1s, In 3d, Ga 2p or Zn 2p shell and out of the cell, while the valence electrons relax, without spin, and the atoms and the other core electrons are held. That cost less the 1s level's depth is set against its mean over eight O, or two atoms of that metal, drawn at random from the perfect cell, and the difference is added to the initial-state shift. A defect's cell is aligned with the perfect one on the levels of the half of the atoms that lie furthest from the defect. The atoms described are any hydroxyl's O, the nearest metal to any H on metal and, where electrons are trapped, the nearby metal or pair of metals whose spheres gain most s electrons in r²SCAN. Beside an H, those must also match the metals that hold the electrons in our DFT code. If that leaves no O or no metal, the most changed one is added, which is that within 4 Å whose 1s level the defect moves most, up or down. In, Ga and Zn count as bonded to O within 2.65, 2.35 and 2.5 Å, and to H within 2.45, 2.2 and 2.25, and H to O within 1.3.", "film's_making": "The film is modelled by 7 cubic, periodic and stoichiometric cells of 156 atoms, with no surface and no hydrogen of their own. A learned potential cooled each from a melt, at 10 K/ps from 1,900 to 700 K, at no pressure. 1 more of this film's cells was dropped for beginning to crystallise. r²SCAN relaxed the cells to zero pressure, though a cube keeps a shear stress of about 1 GPa, and aged them: it put a vacancy (neutral, and +2) or a proton at each O, or a hydride beside each metal atom, relaxed, undid that and relaxed again, and kept any form that was over 0.04 eV lower with no O–O or metal–metal bond. A wider search can still find lower ones. A sputtered or ALD film isn't made so, and its structure may differ.", "known_errors": "An initial-state shift can have the wrong sign beside a defect: in our first 450 or so defects, r²SCAN's hole added 0.4 to 1.0 eV at a hydroxyl, and took 0.3 to 1.0 eV from a metal with trapped electrons, 0.2 ± 0.1 from a hydride's metal and 0.1 ± 0.2 from an O beside a vacancy. Beside a charged defect that was alone, with no free carriers, the shifts would be roughly 0.2 eV higher for each positive charge and lower for each negative one, which can be 100% of them, and that isn't added. The few drawn atoms leave the zero of the shifts with a hole unsure by about 0.04 eV, or 8% of a shift of 0.5 eV. In five defects' cells, a cutoff of 600 eV or four k-points moved r²SCAN's shifts by at most 0.01 eV, or 2% of their mean size. Between gases, such shifts were within about 5% of those of PySCF with all electrons, though each metal had only two or three gases. No larger cell was tried, and no second code has repeated a film.", "lab_check": "Against hydroxyls' measured O 1s shifts in eight crystalline hydroxides and oxyhydroxides, r²SCAN's were 14% (0.16 eV) off on average, mostly too small, which passes our bar of 25%. LAK's and HSE06's were 12% off. In amorphous InGaZnO₄, ZnGa₂O₄ and ZnAl₂O₄, seven separations of O 1s from a metal's line, less the same in that metal's own oxide, were 92% (0.23 eV) off in r²SCAN, which misses that bar, though the sources themselves scatter by 0.1 to 0.3 eV. The shifts of metal–metal bonds in GaSe and InSe had the right sign and were 33% too small, but are too few for a test. No shift at a vacancy or a hydride was checked.", "series": "XPS shifts: single H atoms in oxygen vacancies in amorphous In–Zn oxide (In:Zn = 1:2)", "cell": {"name": "cell 3, site 80, from a later search", "atoms_with_no_defect": "In24 Zn48 O84", "side_Å": 12.44, "film's_density_g/cm³": 6.17}, "charge": "−1", "hydrogen_is": "H on metal", "metals_about_the_vacant_site_in_the_perfect_film": "Zn4", "atoms_within_4_Å_of_the_defect_or_described_below,_by_their_numbers_in_this_cell,_xyz_in_Å": "the vacant site: 0.09 2.89 0.35; H 155: 0.00 0.00 0.00; Zn 32: 1.16 2.52 1.26; Zn 71: -0.94 4.00 0.84; Zn 70: 1.60 -0.48 0.41; Zn 56: -0.54 1.64 -0.73; Zn 41: 1.21 4.42 -0.93; O 114: 0.30 3.04 -2.15; O 143: 2.64 3.08 -0.25; O 100: -0.82 0.50 -2.48; O 117: 2.22 0.33 -1.44; O 154: 1.61 0.76 2.05; O 97: -2.45 1.33 -0.08; O 87: -0.94 5.17 -0.90; Zn 48: -1.58 -2.38 0.69; Zn 29: 0.99 -0.34 -2.76; O 86: 1.72 3.70 2.82; O 152: -0.71 -1.77 2.43; O 121: -1.81 -2.23 -1.23; Zn 62: 2.10 2.16 -1.99; In 11: -2.66 -0.28 -1.75; O 144: 1.80 -2.51 0.82; Zn 64: -2.67 0.57 1.72; O 104: -0.71 5.59 2.06; Zn 39: 0.59 -0.46 3.22; O 120: 1.56 5.92 0.33; O 113: -2.89 4.33 1.20; Zn 50: 1.24 5.55 2.21; Zn 43: -0.29 -2.81 -2.37; O 77: -3.15 -1.32 1.39; Zn 45: -0.83 4.59 -2.88; Zn 26: -3.66 2.98 0.03; O 85: 1.48 -2.20 -2.73; O 131: 3.70 -0.57 0.72; Zn 66: 1.84 -3.39 -0.85", "about_this_form": ["In r²SCAN this form's highest filled level lies over the conduction edge or within 0.3 eV of it, so in a larger cell the band may take its electrons.", "Its H is bonded as at charge +1, and metals nearby trap the two further electrons. Except in Ga-rich films with no In, such forms nearly always lie over their site's form at +1 in HSE06, even with the Fermi level at the conduction edge."], "atoms": [{"line": "O 1s of atom 117", "is": "the most changed O within 4 Å", "neighbours_(and_how_many_O_each_metal_has)": "Zn at 1.91 Å (4 O), Zn at 1.92 Å (4 O), Zn at 1.92 Å (4 O), Zn at 2.10 Å (4 O)", "from_the_defect_Å": 2.66, "in_the_perfect_film": "Zn at 1.95 Å (4 O), Zn at 1.97 Å (4 O), Zn at 2.00 Å (4 O), Zn at 2.02 Å (4 O)", "moved_from_there_Å": 0.2, "initial-state_shift_in_r²SCAN_eV": -0.4, "of_which_the_change_from_the_perfect_film_eV": -0.52, "shift_with_the_hole_eV": {"r²SCAN": -0.29, "LAK": -0.33, "HSE06": -0.35}}, {"line": "Zn 2p of atom 70", "is": "the nearest metal to an H on metal", "neighbours": "O at 2.06, 2.08, 2.10 and 2.12 Å; H at 1.72 Å; nearest metal Zn at 2.93 Å", "from_the_defect_Å": 1.72, "in_the_perfect_film": "O at 1.94, 1.95, 2.02 and 2.02 Å; nearest metal Zn at 2.80 Å", "moved_from_there_Å": 0.33, "initial-state_shift_in_r²SCAN_eV": -0.11, "of_which_the_change_from_the_perfect_film_eV": -0.07, "shift_with_the_hole_eV": {"r²SCAN": -0.33, "LAK": -0.36, "HSE06": -0.37}}, {"line": "Zn 2p of atom 32", "is": "a metal with a share of the trapped electrons", "neighbours": "O at 1.98, 2.03 and 2.19 Å; nearest metal Zn at 2.60 Å", "from_the_defect_Å": 1.46, "in_the_perfect_film": "O at 1.93, 1.94, 2.01 and 2.06 Å; nearest metal Zn at 2.97 Å", "moved_from_there_Å": 0.54, "s_electrons_gained_in_r²SCAN": 0.07, "initial-state_shift_in_r²SCAN_eV": 0.62, "of_which_the_change_from_the_perfect_film_eV": 0.94, "shift_with_the_hole_eV": {"r²SCAN": -0.04, "LAK": -0.1, "HSE06": -0.09}}], "other_atoms_within_4_Å": {"columns": "the atom (and its neighbours), its distance from the defect in Å, its initial-state shift in r²SCAN, and the change in that from the perfect film, in eV", "rows": ["Zn 71 (3 O, was 4 O) 1.59 0.54 0.61", "Zn 56 (3 O and 1 H, was 4 O) 1.77 0.60 0.52", "Zn 41 (5 O, was 6 O) 2.29 0.10 0.14", "O 114 (Zn4, was Zn5) 2.51 -0.07 -0.06", "O 143 (InZn3) 2.63 -0.05 -0.07", "O 100 (InZn3) 2.65 -0.24 -0.12", "O 154 (Zn4) 2.72 -0.31 -0.24", "O 97 (InZn3) 2.79 0.01 -0.04", "O 87 (Zn5) 2.80 -0.06 0.01", "Zn 48 (4 O) 2.94 0.05 -0.08", "Zn 29 (4 O) 2.95 -0.38 -0.12", "O 86 (InZn3) 3.07 0.24 -0.05", "O 152 (In2Zn2) 3.08 -0.42 -0.07", "O 121 (In2Zn2) 3.13 0.52 -0.02", "Zn 62 (4 O) 3.17 -0.18 -0.34", "In 11 (6 O) 3.20 -0.05 -0.02", "O 144 (In2Zn2) 3.20 -0.18 -0.18", "Zn 64 (4 O) 3.23 0.19 -0.04", "O 104 (InZn3) 3.29 -0.48 0.01", "Zn 39 (4 O) 3.31 -0.07 0.09", "O 120 (InZn3) 3.36 -0.31 0.07", "O 113 (In2Zn2) 3.41 -0.17 -0.14", "Zn 50 (4 O) 3.44 -0.21 0.07", "Zn 43 (4 O) 3.69 0.26 -0.04", "O 77 (InZn3) 3.69 -0.18 -0.06", "Zn 45 (4 O, was 5 O) 3.76 0.29 0.20", "Zn 26 (4 O) 3.76 -0.03 -0.06", "O 85 (Zn4) 3.81 0.18 -0.10", "O 131 (InZn3) 3.81 -0.66 -0.20", "Zn 66 (4 O) 3.95 0.50 0.04"]}, "initial-state_shifts_in_r²SCAN_of_the_cell's_83_O": {"mean_change_from_the_perfect_film_of_the_17_within_4_Å_eV": -0.1, "greatest_eV": {"here": 0.65, "at_the_same_sites_in_the_perfect_film": 0.62}, "number_over_+0.8_eV": {"here": 0, "at_the_same_sites_in_the_perfect_film": 0}}, "rough_addition_to_the_shifts_beside_the_defect_if_it_were_alone,_with_no_background_or_free_carriers,_as_a_point_charge_in_the_film's_calculated_static_permittivity_eV": -0.19, "mean_seconds_for_one_hole_on_16_vCPUs,_with_the_last_two_starting_from_r²SCAN's_orbitals": {"the start in PBEsol": 207, "r²SCAN": 403, "LAK": 362, "HSE06": 2024}, "run_times": ["r²SCAN ground state, with core levels and field gradients, in VASP, 2 runs (156 atoms): 622 to 632 s each on 16 vCPUs (AMD EPYC).", "single points with a core hole in r²SCAN, then LAK, then HSE06, in VASP, 3 runs (156 atoms): 2,520 to 3,597 s each on 16 vCPUs (AMD EPYC, Intel Xeon).", "LAK ground state, with core levels and field gradients, in VASP (156 atoms): 795 s on 16 vCPUs (Intel Xeon).", "HSE06 ground state, with core levels and field gradients, in VASP (156 atoms): 2,321 s on 16 vCPUs (Intel Xeon)."]}